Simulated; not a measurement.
{"formula": "Y3AsSe6", "space_group": "Cmc2_1", "property": "electric field gradients and quadrupole couplings", "method": {"name": "r²SCAN+rVV10", "program": "dft", "known_error": "In our tests on 74 crystals, 83 quadrupole couplings of various elements lay typically 10% from the measured ones, and within 25% four times in five, though small ones can be far off."}, "notes": ["The gradients are for atoms at rest. Vzz is the tensor's principal value of largest size. A coupling is the size of eQVzz/h, for the isotope's tabulated quadrupole moment Q (Stone, IAEA, INDC(NDS)-0833, 2021). A site's number counts its element's sites in the structure's order.", "The remaining notes are on the crystal's structure and ground state.", "The gap in r²SCAN+rVV10 is typically 20 to 30% too narrow, by our tests."], "structure": {"cell": {"a": 11, "b": 13.774, "c": 6.877}, "sites": [["Y", "4a", 0, 0.0953, 0], ["Y", "8b", 0.1812, 0.4008, 0.1063], ["As", "4a", 0, 0.3199, 0.6234], ["Se", "4a", 0, 0.266, 0.2613], ["Se", "4a", 0, 0.4881, 0.8652], ["Se", "8b", 0.1625, 0.2385, 0.8058], ["Se", "8b", 0.1654, 0.0334, 0.3002]], "relaxed_in": "r²SCAN+rVV10", "starting_structure": "a calculated one from the Alexandria database"}, "values": {"sites": {"Y1": {"Vzz_1e21_V_per_m2": 2.25, "asymmetry": 0.11}, "Y2": {"Vzz_1e21_V_per_m2": -4.75, "asymmetry": 0.65}, "As": {"Vzz_1e21_V_per_m2": -4.26, "asymmetry": 0.56, "Vzz_axis": "at 51° to its shortest bond (to Se)", "isotope": "75As", "quadrupole_coupling_size_MHz": 32.0, "highest_NQR_line_MHz": 16.8}, "Se1": {"Vzz_1e21_V_per_m2": 22.5, "asymmetry": 0.06}, "Se2": {"Vzz_1e21_V_per_m2": 11.4, "asymmetry": 0.33}, "Se3": {"Vzz_1e21_V_per_m2": 33.7, "asymmetry": 0.28}, "Se4": {"Vzz_1e21_V_per_m2": 1.86, "asymmetry": 0.17}}}, "ground_state": {"method": "r²SCAN+rVV10", "program": "dft", "energy_above_hull_meV_per_atom": 70, "magnetic_order": "none"}, "notes_on_the_results": {"notes": ["By Löwdin's projections, As's p orbital along the axis of Vzz holds 0.95 electrons, and the two across it 0.88 each on average. These counts move charge from anions to cations, so they compare only between sites with like neighbours, and to about 0.03 electron. In our tests an imbalance of under 0.2 electron followed the gradient poorly."]}, "run_times": {"this_property": ["r²SCAN+rVV10 single point with electric field gradients (20 atoms, 90 k-points): 29 s on 16 vCPUs (Intel Xeon).", "r²SCAN+rVV10 single point (20 atoms, 90 k-points): 22 s on 16 vCPUs (AMD EPYC).", "Together these used 14 vCPU-minutes."]}}